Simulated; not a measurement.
{"formula": "B4C", "space_group": "R-3m", "property": "the electronic and static permittivities, Born charges and optical vibrations at Γ", "method": {"name": "the dielectric response, starting from the crystal as relaxed in r²SCAN0", "program": "our DFT code", "run_in": "r²SCAN0", "by_quantity": ["birefringence: r²SCAN0, of the electrons alone, at long wavelengths; in size", "refractive index: r²SCAN0, of the electrons alone, at long wavelengths"], "in_general": "Perturbation theory gives the electronic permittivity and, except in most magnets, the Born charges. Where it can't take the ground state's functional, another stands in. Harmonic vibrations give the ions' part. Against measurements, r²SCAN's electronic permittivity was typically 5% off (HSE06's 2%), at worst 31% high or 66% low, and the top frequency 3%. Across 120 crystals, r²SCAN's static permittivity was typically 4% off below 20, and 21% above. Our DFT code gives the electrons' response and force constants. A repeat uses VASP. Our own scripts take slopes where runs give only forces or Berry phases, impose symmetry and sum rules, find the modes, and apply Gonze and Lee's formulas.", "caveats": ["Our DFT code calculated the response to a field and the vibrations at Γ by perturbation theory in r²SCAN0, for the relaxed crystal. The force constants come from a coarser k-mesh than usual, and are corrected by the change that r²SCAN shows between the two. The field's k-mesh was a little too coarse. So the response is corrected by two thirds of the change that r²SCAN shows from that mesh to a converged one, since HSE06's electronic permittivity changed by about that share in our tests.", "This is the ideal B₁₂(CCC) structure that was first published. Real boron carbide has mostly B₁₁C icosahedra and C–B–C chains, and a model of that is calculated apart."]}, "structure": {"cell": {"a": 5.614, "c": 12.019}, "sites": [["B", "18h", 0.1078, 0.8922, 0.3862], ["B", "18h", 0.166, 0.834, 0.1403], ["C", "3a", 0, 0, 0], ["C", "6c", 0, 0, 0.1096]], "relaxed_in": "r²SCAN0", "starting_structure": "a calculated one from the Materials Project"}, "values": {"electronic_permittivity": 7.04, "static_permittivity": 7.9, "refractive_index": 2.654, "birefringence": 0.244, "lowest_optical_vibration_at_Γ_in_cm⁻¹": 447, "highest_vibration_at_Γ_without_the_longitudinal_shift_in_cm⁻¹": 1745, "highest_vibration_at_Γ_with_the_longitudinal_shift_in_cm⁻¹": 1813}, "notes_on_the_results": {"notes": ["Our DFT code calculated the response to a field and the vibrations at Γ by perturbation theory in r²SCAN0, for the relaxed crystal. The force constants come from a coarser k-mesh than usual, and are corrected by the change that r²SCAN shows between the two. The field's k-mesh was a little too coarse. So the response is corrected by two thirds of the change that r²SCAN shows from that mesh to a converged one, since HSE06's electronic permittivity changed by about that share in our tests. Uncorrected, its mean is 6.86.", "Electronic permittivity ε∞, with the ions held: 6.61 in the plane of a and b and 7.92 along c, with a mean of 7.04. Well below the gap and above the vibrations, the mean gives a refractive index of 2.654, and the birefringence is 0.244, with the higher index for a field along c.", "Born charges in e, as means over directions: B1 −0.08 (principal values −0.28, −0.21 and +0.25), B2 +0.32 (principal values −0.31, −0.06 and +1.33), C1 +2.94 (principal values +1.22, +1.22 and +6.39), C2 −2.19 (principal values −2.91, −1.83 and −1.83).", "Static permittivity, with the ions free and the cell held: 7.19 in the plane of a and b and 9.46 along c, with a mean of 7.95. Of the 0.90 that the ions add to the mean, 0.23 comes from the vibration at 873 cm⁻¹ (kinetic energy 96% B), 0.20 from that at 1745 cm⁻¹ (97% C) and 0.18 from that at 1025 cm⁻¹ (87% B and 13% C). The polar vibrations' mean frequency, weighted by what each adds and taken over inverse squares, is 839 cm⁻¹.", "Optical vibrations at Γ, without the longitudinal shift, run from 447 to 1745 cm⁻¹, and number 42. The lowest one's kinetic energy is 71% C and 29% B, and the highest one's 97% C. With the field that a long polar wave brings, the highest frequency in any direction is 1813 cm⁻¹."]}, "run_times": {"this_calculation": ["Our DFT code, r²SCAN0 DFPT Γ-point phonons with their ground state (15 atoms, 98 k-points): 30 min on 16 vCPUs (Intel Xeon).", "Our DFT code, r²SCAN DFPT Γ-point phonons with their ground state, 2 runs (15 atoms): 31 s (98 k-points) and 5.2 min (175 k-points) on 16 vCPUs (Intel Xeon).", "Our DFT code, r²SCAN0 single point (15 atoms, 50 k-points): 8 s on 16 vCPUs (Intel Xeon).", "Our DFT code, r²SCAN0 DFPT permittivity and Born charges with their ground state (15 atoms, 50 k-points): 6.3 min on 16 vCPUs (Intel Xeon).", "Our DFT code, r²SCAN DFPT permittivity and Born charges with their ground state (15 atoms, 50 k-points): 30 s on 4 vCPUs (Intel Xeon).", "Our DFT code, r²SCAN DFPT permittivity and Born charges with their ground state (15 atoms, 175 k-points, 288-point k-mesh for the field's response in a reduced basis): 44 s on 16 vCPUs (AMD EPYC).", "Together these used 12 vCPU-hours."]}}